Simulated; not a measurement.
{"formula": "Na2Ni2CoO6", "space_group": "C2/m", "property": "magnetic ground state among collinear orders", "method": {"name": "r²SCAN+U (U = 2.4 eV on Ni and 2.3 eV on Co)", "program": "dft", "known_error": "On oxides and halides with a U in our tests, it told rightly whether a magnet has a net moment or is an antiferromagnet in 158 of 184, missed measured ordered moments by 0.3 μB on average, and gave an order to 10 of 11 that really have none. Its competing phases and elements may have used any of our builds. Put on one zero, their energies agreed within 0.13 meV per atom in nine of ten, but about one magnetic run in fifty ended in another state."}, "notes": ["The moments are spins alone, and a site's is that within a sphere whose radius is about 0.4 of its atom's shortest bond.", "A label such as O1 counts that element's sites, in the structure's order.", "In our tests on oxides, the gap in r²SCAN with a U missed measured ones by 0.5 eV on average, and was about as often too wide as too narrow."], "caution": "Some of these results are doubtful; see the notes after them.", "structure": {"cell": {"a": 5.127, "b": 8.354, "c": 5.675, "beta": 109.23}, "sites": [["Na", "4g", 0, 0.1722, 0], ["Ni", "4h", 0, 0.3338, 0.5], ["Co", "2c", 0, 0, 0.5], ["O", "4i", 0.2612, 0, 0.3213], ["O", "8j", 0.212, 0.1652, 0.6894]], "relaxed_in": "r²SCAN+U (U = 2.4 eV on Ni and 2.3 eV on Co)", "starting_structure": "a calculated one from the Alexandria database"}, "values": {"magnetic_order": "antiferromagnetic", "kind_of_order_is_decided_in_this_method": false, "net_moment_μB_per_formula_unit": 0.0, "site_moments_μB": {"Ni": [0.97, -0.97], "Co": [0.91, -0.91], "O1": [0.1, -0.1], "O2": [0.14, -0.14]}, "list_of_orders": [{"order": "the ground state's order (spins opposed in none of the Ni–Ni pairs at 2.80 Å, all of the Co–Ni pairs at 2.80 Å, none at 2.92 Å, all at 5.59 Å and all of the Ni–Ni pairs at 5.68 Å)", "energy_meV_per_magnetic_atom": -30}, {"order": "spins opposed in none of the Ni–Ni pairs at 2.80 Å, all of the Co–Ni pairs at 2.80 Å, none at 2.92 Å, 1/3 at 5.59 Å and none of the Ni–Ni pairs at 5.68 Å", "energy_meV_per_magnetic_atom": -30}, {"order": "spins opposed in all of the Ni–Ni pairs at 2.80 Å, all of the Co–Ni pairs at 2.80 Å, half at 2.92 Å, 1/3 at 5.59 Å and none of the Ni–Ni pairs at 5.68 Å", "energy_meV_per_magnetic_atom": -27}, {"order": "Co opposed to Ni (spins opposed in none of the Ni–Ni pairs at 2.80 Å, all of the Co–Ni pairs at 2.80 Å, all at 2.92 Å, all at 5.59 Å and none of the Ni–Ni pairs at 5.68 Å)", "energy_meV_per_magnetic_atom": -22}, {"order": "parallel spins (1.1 μB on Co)", "energy_meV_per_magnetic_atom": 0}]}, "ground_state": {"method": "r²SCAN+U", "program": "dft", "energy_above_hull_meV_per_atom": 24}, "notes_on_the_results": {"notes": ["A like structure relaxes to a lower minimum, which may have another magnetic order, so the kind of order isn't decided.", "By their coarse meshes of k-points, the list's energies can be several meV off.", "The crystal lies 24 meV per atom above another structure of this formula, one from Alexandria in space group C2, which starts out like this one and relaxes to a lower minimum that is 2% smaller in volume.", "Spins are opposed in all of the Co–Ni pairs at 2.79 Å and in none at 2.92 Å.", "This is the lowest state found from 19 collinear starts. The list's distances and energies, per Ni or Co atom, are from rougher runs with fewer k-points, on the structure relaxed from parallel spins. With the two compared states relaxed and with the full k-points, this state lies 34 meV per Ni or Co atom below parallel spins. The list leaves out further states, from −27 up.", "The electrons with a U may settle in several states, and this is the lowest that a search found in this cell. A run that starts from free atoms' orbitals, with high parallel spins, ends instead in a metal with moments of 2.4 μB. That lies 86 meV per atom above the lowest state that a search of the orbitals finds, with both on a starting guess that a learned potential had relaxed and DFT hadn't."]}}